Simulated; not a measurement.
{"formula": "Pd2MnSn", "space_group": "Fm-3m", "property": "relaxed structure and ground state", "method": {"name": "revPBE", "program": "dft", "in_general": "The crystal is relaxed with density functional theory in a plane-wave PAW code, using revPBE, a GGA functional, with spin. DFT starts from a learned potential's guess (PET-MAD or PET-OMat) where that lies near the starting structure, and from the starting structure too where the guess goes far. A few collinear magnetic orders are tried wherever a moment survives, and the relaxation keeps the starting symmetry unless such an order lowers it. All this is at 0 K, for perfectly ordered crystals, without zero-point energy, spin–orbit coupling, a Hubbard U or long-range dispersion forces."}, "values": {"volume_Å3_per_atom": 16.93, "density_g_per_cm3": 9.48, "formation_energy_eV_per_atom": -0.409, "band_gap_eV": 0.0, "magnetic_order": "ferromagnetic", "net_spin_moment_μB_per_formula_unit": 4.24, "largest_atomic_spin_moment_μB": 4.03}, "structure": {"cell": {"a": 6.47}, "sites": [["Pd", "8c", 0.25, 0.25, 0.25], ["Mn", "4a", 0, 0, 0], ["Sn", "4b", 0.5, 0.5, 0.5]], "relaxed_in": "revPBE", "starting_structure": "a measured one from the Crystallography Open Database", "before_relaxation": {"space_group": "Fm-3m", "cell": {"a": 6.383}, "sites": [["Pd", "8c", 0.25, 0.25, 0.25], ["Mn", "4a", 0, 0, 0], ["Sn", "4b", 0.5, 0.5, 0.5]]}}, "measured": ["Measured at an unlisted temperature: a = 6.383 Å (Physica Status Solidi, Sectio A: Applied Research 3, 959, 1970; COD 1538726). The relaxed volume is 4.1% larger."], "notes_on_the_results": {"notes": ["Relaxed Pd₂MnSn: space group Fm-3m, 4 atoms in the primitive cell, 16.93 Å³ per atom, 9.48 g/cm³", "Neighbours: Pd has 4 Sn at 2.80 Å, 4 Mn at 2.80 Å and 6 Pd at 3.24 Å. Mn has 8 Pd at 2.80 Å and 6 Sn at 3.24 Å. Sn has 8 Pd at 2.80 Å and 6 Mn at 3.24 Å.", "Formation energy: −0.409 eV per atom, from fcc Pd (space group Fm-3m, ferromagnetic in revPBE, unlike the real metal), α-Mn (space group I-43m, taken as ferrimagnetic, unlike the real metal) and grey Sn (space group Fd-3m).", "Magnetism: ferromagnetic, with a net moment of 4.24 μB per formula unit (μ₀M = 0.730 T). The moments within atomic spheres, whose radii are about 0.4 of each atom's shortest bond and so grow with it, are Pd 0.09, Mn 4.03, Sn −0.04 μB.", "This is the lowest state found from five collinear starts. On the structure relaxed from parallel spins, rougher runs with fewer k-points give the states these energies in meV per Mn, by the share of Mn–Mn pairs that are opposed: parallel, 0; 2/3 at 4.57 Å and 1/3 at 6.47 Å, +28; 1/4 at 4.57 Å and half at 6.47 Å, +30; half at 4.57 Å and all at 6.47 Å, +34. With each relaxed and with the full k-points, the best other state of short period lies 36 meV per Mn higher. An order that turns over less often, as with two layers up and two down, or unevenly, as with one spin in four, lies closer to parallel spins, at +28 meV per Mn in the rougher runs, but isn't counted as the best other state. The list leaves out further states, from +61 up.", "Band gap (revPBE): none, so it is a metal. The density of states at the Fermi level, averaged over about 0.1 eV, is 0.44 per eV per atom. Its spin polarisation is 13%, in favour of the minority spin."]}, "run_times": {"this_calculation": ["revPBE single point, 7 runs (spin-polarised): from 4 s (4 atoms, 5×5×5 k-mesh) to 14 s (8 atoms, 864 k-points) on 4 vCPUs (AMD EPYC), summing to 61 s.", "revPBE relaxation, 3 runs (spin-polarised): from 7 s (4 atoms, 8×8×8 k-mesh, 5 steps) to 11 s (8 atoms, 256 k-points, 4 steps) on 4 vCPUs (AMD EPYC), summing to 28 s.", "revPBE single point with band energies (4 atoms, 15×15×15 k-mesh, bands at 108 k-points, spin-polarised): 10 s on 4 vCPUs (AMD EPYC).", "Together these used 6.6 vCPU-minutes."]}}